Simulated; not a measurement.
{"series": "Core levels after adsorption of the compounds MBr3 on bare Cu(111)", "what_changes": "the central atom M", "about": "These values are gathered from the members' own records, and the series may have further members that aren't given here. A pair of members is compared in the methods that have both. The methods disagree on it if two put it in opposite orders, each by more than any stated margin, and it's otherwise too close to tell if one is within that margin. Signs are counted likewise. A percentage is null where the mean size is within the margin. Agreement between methods doesn't show that they're right.", "quantities": [{"quantity": "shift of the named atom's line from the free molecule's, in eV", "methods_and_checks": ["Plane-wave PAW DFT in VASP 6.6.1, as the difference of total energies with and without a core hole, corrected on a surface for the hole's periodic images. Each functional takes the same structure, which r²SCAN+rVV10 in our DFT code relaxed, mostly from a learned potential's proposal. Each element's binding energies are tied to one measured line, so the functionals' agreement on their size shows little, and it's their changes between members that test them. The runs have a frozen core, and on our test molecules r²SCAN's 2p shifts of Al, Si, P and S were on average 6 to 7% larger than all-electron PySCF's, by up to 0.6 eV, and some metals' were off by as large a share or more. A small shift whose initial- and final-state parts nearly cancel can be off by a larger one. A member with unlike atoms of an element gives the sort that its note names. Unless the quantity names an element, that atom can be of another element from one member to the next, as the one that binds comes first. Outside metals each face has its own zero, its vacuum level, so a change of binding energy between faces includes that of their potentials, and spectra wouldn't show it as it stands. Members can differ in their site and coverage, and their own records have the known errors."], "members": [{"member": "BBr3", "note": "1s of B in BBr3, bonded to 3 Br, and to 3 Cu of the surface; counted from free BBr3's B bonded to 3 Br; its sort is unchecked against measurements", "r²SCAN": -3.15, "RPBE": -3.06, "PBEsol": -2.81}, {"member": "AlBr3", "note": "2p3/2 of Al in AlBr3, bonded to 3 Br, and to 3 Cu of the surface; counted from free AlBr3's Al bonded to 3 Br; its sort is unchecked against measurements", "r²SCAN": -3.47, "RPBE": -3.47, "PBEsol": -3.28}], "agreement": {"margin": 0.1, "all methods": {"on_each_member's_sign": {"agree": 2, "disagree": 0}, "on_each_pair's_order": {"agree": 1, "disagree": 0}}, "RPBE against r²SCAN": {"on_each_member's_sign": {"agree": 2, "disagree": 0}, "on_each_pair's_order": {"agree": 1, "disagree": 0}, "mean_difference": 0.045, "mean_absolute_difference_as_percent_of_the_mean_size": 1.4, "mean_absolute_difference_in_changes_between_members_as_percent_of_their_mean_size": 28.1}, "PBEsol against r²SCAN": {"on_each_member's_sign": {"agree": 2, "disagree": 0}, "on_each_pair's_order": {"agree": 1, "disagree": 0}, "mean_difference": 0.265, "mean_absolute_difference_as_percent_of_the_mean_size": 8.0, "mean_absolute_difference_in_changes_between_members_as_percent_of_their_mean_size": 46.9}}}, {"quantity": "Br 3d5/2 binding energy from the Fermi level, in eV", "methods_and_checks": ["Plane-wave PAW DFT in VASP 6.6.1, as the difference of total energies with and without a core hole, corrected on a surface for the hole's periodic images. Each functional takes the same structure, which r²SCAN+rVV10 in our DFT code relaxed, mostly from a learned potential's proposal. Each element's binding energies are tied to one measured line, so the functionals' agreement on their size shows little, and it's their changes between members that test them. The runs have a frozen core, and on our test molecules r²SCAN's 2p shifts of Al, Si, P and S were on average 6 to 7% larger than all-electron PySCF's, by up to 0.6 eV, and some metals' were off by as large a share or more. A small shift whose initial- and final-state parts nearly cancel can be off by a larger one. A member with unlike atoms of an element gives the sort that its note names. Unless the quantity names an element, that atom can be of another element from one member to the next, as the one that binds comes first. Outside metals each face has its own zero, its vacuum level, so a change of binding energy between faces includes that of their potentials, and spectra wouldn't show it as it stands. Members can differ in their site and coverage, and their own records have the known errors."], "members": [{"member": "BBr3", "note": "3d5/2 of Br in BBr3, bonded to B, and to Cu of the surface; its sort is unchecked against measurements", "r²SCAN": 69.34, "RPBE": 69.41, "PBEsol": 69.37}, {"member": "AlBr3", "note": "3d5/2 of Br in AlBr3, bonded to Al, and to 3 Cu of the surface; its sort is unchecked against measurements", "r²SCAN": 69.02, "RPBE": 69.08, "PBEsol": 69.04}], "agreement": {"margin": 0.1, "all methods": {"on_each_member's_sign": {"agree": 2, "disagree": 0}, "on_each_pair's_order": {"agree": 1, "disagree": 0}}, "RPBE against r²SCAN": {"on_each_member's_sign": {"agree": 2, "disagree": 0}, "on_each_pair's_order": {"agree": 1, "disagree": 0}, "mean_difference": 0.065, "mean_absolute_difference_as_percent_of_the_mean_size": 0.1, "mean_absolute_difference_in_changes_between_members_as_percent_of_their_mean_size": 3.1}, "PBEsol against r²SCAN": {"on_each_member's_sign": {"agree": 2, "disagree": 0}, "on_each_pair's_order": {"agree": 1, "disagree": 0}, "mean_difference": 0.025, "mean_absolute_difference_as_percent_of_the_mean_size": 0.0, "mean_absolute_difference_in_changes_between_members_as_percent_of_their_mean_size": 3.1}}}, {"quantity": "shift from the substrate's own line, of a surface atom that the species has changed, in eV", "methods_and_checks": ["Plane-wave PAW DFT in VASP 6.6.1, as the difference of total energies with and without a core hole, corrected on a surface for the hole's periodic images. Each functional takes the same structure, which r²SCAN+rVV10 in our DFT code relaxed, mostly from a learned potential's proposal. Each element's binding energies are tied to one measured line, so the functionals' agreement on their size shows little, and it's their changes between members that test them. The runs have a frozen core, and on our test molecules r²SCAN's 2p shifts of Al, Si, P and S were on average 6 to 7% larger than all-electron PySCF's, by up to 0.6 eV, and some metals' were off by as large a share or more. A small shift whose initial- and final-state parts nearly cancel can be off by a larger one. A member with unlike atoms of an element gives the sort that its note names. Unless the quantity names an element, that atom can be of another element from one member to the next, as the one that binds comes first. Outside metals each face has its own zero, its vacuum level, so a change of binding energy between faces includes that of their potentials, and spectra wouldn't show it as it stands. Members can differ in their site and coverage, and their own records have the known errors."], "members": [{"member": "BBr3", "note": "2p3/2 of surface Cu bonded to 9 Cu, and to B and Br of the species; its sort is unchecked against measurements", "r²SCAN": 0.09, "RPBE": 0.08, "PBEsol": 0.09}, {"member": "AlBr3", "note": "2p3/2 of surface Cu bonded to 9 Cu, and to Al and Br of the species; its sort is unchecked against measurements", "r²SCAN": 0.2, "RPBE": 0.19, "PBEsol": 0.19}], "agreement": {"margin": 0.1, "all methods": {"on_each_member's_sign": {"agree": 1, "disagree": 0, "too_close_to_tell": 1}, "on_each_pair's_order": {"agree": 0, "disagree": 0, "too_close_to_tell": 1}}, "RPBE against r²SCAN": {"on_each_member's_sign": {"agree": 1, "disagree": 0, "too_close_to_tell": 1}, "on_each_pair's_order": {"agree": 1, "disagree": 0}, "mean_difference": -0.01, "mean_absolute_difference_as_percent_of_the_mean_size": 6.9, "mean_absolute_difference_in_changes_between_members_as_percent_of_their_mean_size": 0.0}, "PBEsol against r²SCAN": {"on_each_member's_sign": {"agree": 1, "disagree": 0, "too_close_to_tell": 1}, "on_each_pair's_order": {"agree": 0, "disagree": 0, "too_close_to_tell": 1}, "mean_difference": -0.005, "mean_absolute_difference_as_percent_of_the_mean_size": 3.4, "mean_absolute_difference_in_changes_between_members_as_percent_of_their_mean_size": 9.1}}}]}